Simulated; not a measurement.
{"formula": "TiMnRhSi", "space_group": "F-43m", "property": "orbital make-up of the electronic states", "method": {"name": "r²SCAN, with Löwdin's projections of the states", "program": "our DFT code", "known_error": "In our tests on 61 crystals, our DFT code and VASP agreed within 0.05 eV on a centre and 1 point on a share nine times in ten, but another choice of orbitals often changes a share by 10 to 60% of itself, and typically moves a centre by 0.1 eV, or by 0.3 for an early metal's d and 0.7 for a metal's p."}, "notes": ["Our DFT code projects the states on free atoms' orbitals, made orthogonal by Löwdin's method, and our own script averages over energy, so counts and shares are approximate.", "A shell's centre is the mean energy of the middle 80% of its filled states, over all its element's atoms, and its marks are the means around their 10% and 90% points. Its count includes its share of the bonds, so a formally empty shell has one too.", "Energies are from the valence-band top, and states are counted down to −12 eV, or −17 for Ti 3d and Si 3p. A shell may have gaps between its marks, so its centre is a mean and needn't be a level. Weight in a distant band can pull a mark far out, and the centre too.", "The shares of the highest filled and the lowest empty state are means over any states that are degenerate with them. Those within 0.3 eV can differ, since a flatter band nearby can outweigh that state.", "The rest of the states lies in shells that aren't named, such as most elements' outer s, or in no orbital, as between the atoms. Most metals' empty p shells aren't projected on, so their neighbours' counts and shares take in part of that weight.", "The remaining notes are on the crystal's structure and ground state.", "In an intermetallic compound, boride, carbide or silicide of a transition metal, the gap in r²SCAN can be too wide as well as too narrow."], "structure": {"cell": {"a": 5.856}, "sites": [["Ti", "4a", 0, 0, 0], ["Mn", "4c", 0.25, 0.25, 0.25], ["Rh", "4d", 0.75, 0.75, 0.75], ["Si", "4b", 0.5, 0.5, 0.5]], "relaxed_in": "r²SCAN", "starting_structure": "a calculated one from the Open Quantum Materials Database"}, "values": {"filled_shells": {"Ti 3d": {"electrons_per_atom": 2.9, "centre_eV": -2.73, "lower_mark_eV": -5.9, "upper_mark_eV": -0.9}, "Mn 3d": {"electrons_per_atom": 6.2, "centre_eV": -1.39, "lower_mark_eV": -3.9, "upper_mark_eV": -0.6}, "Rh 4d": {"electrons_per_atom": 8.3, "centre_eV": -4.0, "lower_mark_eV": -5.8, "upper_mark_eV": -1.9}, "Si 3p": {"electrons_per_atom": 3.0, "centre_eV": -4.5, "lower_mark_eV": -6.4, "upper_mark_eV": -1.9}}, "shares_within_0.3_eV_of_the_valence_band_top_percent": {"Mn 3d": 45, "Ti 3d": 23, "Rh 4d": 18, "Si 3p": 4, "the rest": 10}, "shares_within_0.3_eV_of_the_conduction_band_bottom_percent": {"Ti 3d": 32, "Rh 4d": 30, "Mn 3d": 27, "Si 3p": 5, "the rest": 6}, "shares_of_the_highest_filled_state_percent": {"Mn 3d": 35, "Ti 3d": 33, "Rh 4d": 18, "Si 3p": 2, "the rest": 13}, "shares_of_the_lowest_empty_state_percent": {"Ti 3d": 95, "the rest": 5}}, "ground_state": {"method": "r²SCAN", "program": "our DFT code", "energy_above_hull_meV_per_atom": 65, "magnetic_order": "none"}, "run_times": {"this_property": ["Our DFT code, r²SCAN single point with density of states (4 atoms, 9×9×9 k-mesh, 16×16×16 k-mesh for the density of states): 10 s on 4 vCPUs (AMD EPYC)."]}}